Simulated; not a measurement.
{"material": "amorphous H₃₁B₂₇C₂₃N₁₉ at 2.721 g/cm³", "family": "covalent amorphous films", "design": {"base": "B", "second": "H", "second_percent": 31, "third": "C", "third_percent": 23, "fourth": "N", "fourth_percent": 19, "packing": 100}, "nominal_atomic_percent": {"B": 27.0, "C": 23.0, "H": 31.0, "N": 19.0}, "method": "One cell of this glass, which learned potentials quenched from the melt and DFT then relaxed. One cell's values scatter about the glass's. Springs hindered gas molecules from forming while it was hot, and where there is Si they also hinder any O from bonding to C or H. The density is an input. So fast a quench leaves far more dangling bonds than a real film has, and the composition may really crystallise or unmix. VASP then calculated the cells in r²SCAN+rVV10 at one k-point, without spin. A cell counts as relaxed if no force is over 0.15 eV/Å. A learned potential proposes how the ions follow a strain or a field, and directions in which it slides are pinned. That can leave one cell's modulus a fifth too high. The moduli are Voigt's averages, an upper bound. Neighbours are counted within 0.4 Å of the sum of their covalent radii but not across four-membered rings, and their means are over the atoms other than hydrogen. The mean bond length averages each kind of bond's median, and leaves out bonds to hydrogen. The formation energy is from the elements' crystals and molecules, whose runs had their own cutoff and k-meshes, with no correction. The electrons' responses are plain r²SCAN's. The spectrum is of independent electrons on a finer mesh, with the empty bands raised by HSE06's shift. The index is at 633 nm, from ε∞ in a finite field, with that spectrum's dispersion. A defect's absorption can pull a cell's index below √ε∞.", "check_against_measurements": {"summary": "Against measurements on deposited films, at their measured densities, this method's mean error, and its root-mean-square error in a change, were: Young's modulus 15% high and 31% (9 cases, and 4 with no value); index 31% high and 76% (10 cases, and 7 with no value); dielectric constant κ 4% low and 23% (13 cases, and 1 with no value). Over amorphous materials of all sorts, they were 1% high and 2% for 50 bond lengths, and 1% high and 13% for 53 coordination numbers. The index did no better than predicting no change. No formation energy or thermal conductivity was compared.", "properties": {"Young's modulus": {"bar": "missed, with an error in a change of 31%, against a bar of 22% and 143% for predicting no change", "least_change_taken_as_resolved": "37%"}, "dielectric constant κ": {"bar": "missed, with an error in a change of 23%, against a bar of 15% and 40% for predicting no change", "least_change_taken_as_resolved": "27%"}, "mean bond length": {"bar": "missed, with an error in a change of 2.7% among films, against a bar of 2% and 22% for predicting no change", "least_change_taken_as_resolved": "4%"}, "mean coordination number": {"bar": "missed, with an error in a change of 13% (15% among films), against a bar of 10% and 69% for predicting no change", "least_change_taken_as_resolved": "17%"}}, "failed": {"refractive index": "an error in a change of 76%, against a bar of 3.5% and 18% for predicting no change"}}, "atoms_in_the_cell": {"B": 34, "C": 30, "H": 40, "N": 24}, "density_g_per_cm3": 2.721, "youngs_modulus_gpa": 424.337, "mean_coordination": 3.83, "mean_bond_length_angstrom": 1.54, "formation_energy_ev_per_atom": -0.063, "pressure_gpa": 31.837, "bulk_modulus_gpa": 280.577, "shear_modulus_gpa": 170.015, "failures": [], "structure_from_the_learned_potential": {"cubic_cell_side_angstrom": 8.768, "positions_angstrom": {"B": [[1.2, 1.861, 6.826], [3.185, 3.91, 4.497], [4.315, 6.493, 3.819], [4.869, 1.503, 7.658], [1.593, 2.057, 4.715], [4.488, 5.556, 5.889], [2.349, 2.03, 0.11], [8.512, 5.665, 2.041], [7.98, 7.111, 6.024], [7.835, 0.14, 2.38], [4.766, 3.112, 3.592], [3.925, 7.511, 6.624], [0.539, 7.023, 3.678], [4.448, 4.773, 0.095], [0.196, 3.46, 3.145], [1.784, 4.255, 1.294], [5.835, 1.483, 2.593], [6.151, 6.379, 1.878], [2.514, 8.361, 4.425], [4.333, 8.569, 2.789], [5.921, 8.554, 0.705], [3.957, 3.391, 0.66], [2.371, 6.107, 5.352], [6.906, 4.463, 3.324], [4.151, 1.37, 4.966], [5.989, 8.383, 4.139], [7.766, 4.338, 0.886], [4.947, 3.311, 6.228], [0.768, 4.543, 4.636], [6.594, 5.988, 8.063], [4.444, 7.326, 0.405], [1.382, 7.025, 1.056], [2.165, 8.21, 8.384], [3.878, 1.189, 1.214]], "C": [[1.843, 3.541, 5.187], [1.376, 4.141, 7.645], [8.021, 5.327, 8.488], [0.182, 0.797, 0.084], [8.004, 8.378, 6.904], [1.588, 0.927, 8.15], [7.367, 3.501, 5.368], [0.151, 0.951, 1.566], [2.917, 3.315, 1.871], [8.156, 1.945, 8.385], [7.52, 8.548, 3.969], [6.619, 0.119, 6.909], [2.343, 5.772, 1.096], [4.097, 0.834, 6.462], [5.076, 0.748, 3.731], [8.413, 2.247, 7.042], [8.503, 8.196, 8.294], [3.535, 6.05, 0.224], [8.122, 4.153, 4.277], [1.35, 1.225, 2.334], [7.797, 3.554, 6.805], [5.669, 4.723, 7.919], [0.926, 7.342, 8.353], [5.314, 6.771, 5.938], [3.453, 7.319, 8.043], [8.721, 4.607, 7.347], [6.528, 3.472, 7.771], [7.217, 2.947, 0.242], [1.976, 3.235, 6.64], [0.746, 2.052, 3.425]], "H": [[7.122, 2.466, 5.12], [7.74, 7.809, 0.167], [4.162, 6.17, 1.777], [6.777, 5.435, 6.118], [5.984, 8.102, 6.607], [4.787, 1.815, 1.845], [0.578, 2.935, 0.224], [7.955, 1.603, 6.316], [1.709, 0.276, 2.667], [1.083, 1.299, 5.666], [7.388, 6.556, 4.113], [3.06, 0.773, 6.724], [6.098, 5.047, 3.977], [6.526, 2.457, 0.893], [2.068, 5.613, 6.353], [4.696, 4.922, 2.494], [3.488, 4.036, 8.424], [1.939, 7.856, 6.348], [6.466, 0.93, 6.211], [0.128, 5.287, 6.533], [1.955, 5.63, 3.41], [0.997, 6.544, 7.65], [2.911, 1.312, 3.441], [8.715, 0.24, 6.406], [4.618, 8.637, 6.332], [6.544, 7.254, 2.579], [6.404, 3.985, 5.305], [5.779, 3.446, 1.951], [1.981, 5.024, 7.812], [8.572, 1.594, 3.674], [8.368, 1.882, 1.666], [2.744, 7.362, 2.558], [8.659, 6.108, 0.061], [2.172, 8.059, 1.168], [1.24, 8.147, 4.078], [0.22, 6.551, 6.172], [6.685, 1.23, 8.502], [7.917, 0.53, 4.649], [2.711, 5.735, 2.124], [3.017, 3.114, 6.908]], "N": [[7.114, 5.217, 2.013], [1.51, 3.369, 0.093], [5.962, 7.013, 0.451], [6.052, 3.056, 2.868], [0.275, 7.006, 2.184], [3.634, 5.435, 4.741], [2.665, 7.575, 5.68], [5.99, 0.556, 8.166], [1.355, 5.887, 4.198], [3.532, 3.521, 3.093], [6.682, 6.372, 6.499], [5.697, 2.55, 7.085], [5.382, 7.178, 4.599], [4.377, 2.938, 4.991], [4.828, 4.59, 6.749], [4.824, 5.93, 2.52], [8.044, 7.275, 4.447], [3.325, 7.657, 3.349], [2.756, 1.102, 4.418], [4.377, 8.556, 1.324], [3.927, 2.014, 8.753], [2.51, 1.837, 1.659], [6.608, 0.555, 1.748], [0.415, 4.351, 1.99]]}}, "structure_relaxed_by_dft": {"cubic_cell_side_angstrom": 8.768, "positions_angstrom": {"B": [[1.221, 1.877, 6.833], [3.181, 3.911, 4.486], [4.327, 6.503, 3.797], [4.858, 1.508, 7.638], [1.58, 2.075, 4.727], [4.51, 5.538, 5.84], [2.352, 2.02, 0.105], [8.508, 5.635, 2.056], [7.962, 7.107, 6.017], [7.848, 0.078, 2.394], [4.779, 3.13, 3.58], [3.947, 7.488, 6.631], [0.51, 7.019, 3.688], [4.468, 4.778, 0.11], [0.205, 3.432, 3.126], [1.801, 4.264, 1.307], [5.85, 1.487, 2.594], [6.145, 6.358, 1.877], [2.508, 8.371, 4.419], [4.305, 8.581, 2.789], [5.937, 8.552, 0.714], [3.979, 3.4, 0.673], [2.378, 6.116, 5.327], [6.894, 4.452, 3.325], [4.137, 1.378, 4.954], [5.986, 8.424, 4.174], [7.687, 4.354, 0.843], [4.963, 3.299, 6.196], [0.758, 4.587, 4.677], [6.578, 5.991, 8.055], [4.425, 7.337, 0.417], [1.378, 7.044, 1.092], [2.16, 8.201, 8.298], [3.893, 1.2, 1.189]], "C": [[1.83, 3.553, 5.181], [1.374, 4.154, 7.645], [8.016, 5.322, 8.476], [0.185, 0.792, 0.094], [8.012, 8.374, 6.879], [1.588, 0.917, 8.152], [7.413, 3.417, 5.336], [0.147, 0.929, 1.583], [2.926, 3.308, 1.857], [8.188, 1.947, 8.395], [7.521, 8.561, 3.997], [6.624, 0.145, 6.888], [2.327, 5.769, 1.136], [4.093, 0.845, 6.448], [5.063, 0.761, 3.719], [8.455, 2.263, 7.078], [8.498, 8.197, 8.268], [3.54, 6.061, 0.274], [8.137, 4.143, 4.259], [1.354, 1.215, 2.345], [7.797, 3.539, 6.798], [5.653, 4.72, 7.897], [0.931, 7.348, 8.352], [5.281, 6.798, 5.948], [3.458, 7.342, 8.041], [8.725, 4.602, 7.327], [6.531, 3.459, 7.749], [7.227, 2.929, 0.246], [1.996, 3.249, 6.644], [0.738, 2.039, 3.433]], "H": [[7.253, 2.36, 5.099], [7.716, 7.824, 0.135], [4.196, 6.256, 1.721], [6.746, 5.443, 6.101], [5.981, 8.143, 6.581], [4.85, 1.822, 1.803], [0.581, 3.016, 0.347], [7.981, 1.49, 6.491], [1.711, 0.27, 2.682], [1.078, 1.278, 5.688], [7.333, 6.585, 4.137], [3.058, 0.738, 6.708], [6.114, 5.054, 4.002], [6.6, 2.4, 0.935], [2.071, 5.618, 6.328], [4.627, 4.94, 2.448], [3.513, 4.048, 8.42], [1.924, 7.834, 6.327], [6.469, 0.972, 6.205], [0.127, 5.282, 6.508], [1.93, 5.638, 3.394], [0.987, 6.526, 7.675], [2.9, 1.352, 3.457], [8.757, 0.2, 6.362], [4.61, 8.658, 6.273], [6.553, 7.207, 2.592], [6.421, 3.836, 5.242], [5.738, 3.465, 1.952], [1.959, 5.046, 7.827], [8.56, 1.575, 3.668], [8.368, 1.862, 1.701], [2.725, 7.379, 2.546], [8.641, 6.105, 0.089], [2.109, 8.028, 1.303], [1.225, 8.166, 4.084], [0.204, 6.561, 6.2], [6.631, 1.268, 8.514], [7.927, 0.532, 4.683], [2.725, 5.743, 2.17], [3.046, 3.162, 6.911]], "N": [[7.103, 5.185, 1.996], [1.496, 3.376, 0.1], [5.958, 7.009, 0.454], [6.053, 3.082, 2.867], [0.217, 7.005, 2.207], [3.627, 5.448, 4.719], [2.66, 7.575, 5.664], [6.005, 0.562, 8.158], [1.35, 5.899, 4.197], [3.536, 3.502, 3.087], [6.663, 6.376, 6.503], [5.71, 2.534, 7.053], [5.385, 7.194, 4.594], [4.371, 2.944, 4.972], [4.85, 4.582, 6.697], [4.82, 5.935, 2.506], [8.028, 7.271, 4.469], [3.308, 7.677, 3.336], [2.736, 1.11, 4.422], [4.387, 8.574, 1.328], [3.924, 2.02, 8.734], [2.519, 1.832, 1.659], [6.623, 0.531, 1.762], [0.464, 4.353, 2.045]]}}, "run_times": ["melt and quenches on learned NEPs in LAMMPS, and an anneal on PET-MAD-S 1.6, 6 runs (127 to 130 atoms): 6,602 to 11,175 s each on 4 vCPUs (AMD EPYC).", "r²SCAN+rVV10 relaxation in VASP, 6 runs (127 to 130 atoms): 388 to 1,104 s each on 16 vCPUs (AMD EPYC, Intel Xeon).", "r²SCAN response to a field in VASP, 4 runs (127 to 130 atoms): 333 to 1,009 s each on 16 vCPUs (AMD EPYC, Intel Xeon).", "r²SCAN+rVV10 force constants in VASP, 3 runs (127 to 130 atoms): 394 to 804 s each on 16 vCPUs (AMD EPYC, Intel Xeon).", "r²SCAN+rVV10 elastic constants in VASP, 6 runs (127 to 130 atoms): 552 to 1,179 s each on 16 vCPUs (AMD EPYC, Intel Xeon).", "HSE06 levels in VASP, 4 runs (127 to 130 atoms): 56 to 89 s each on 16 vCPUs (AMD EPYC, Intel Xeon).", "r²SCAN optical spectrum in VASP, 4 runs (127 to 130 atoms): 222 to 337 s each on 16 vCPUs (AMD EPYC, Intel Xeon).", "r²SCAN+rVV10 force constants in VASP, with no result: 489 s on 16 vCPUs (Intel Xeon)."]}